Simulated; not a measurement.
{"formula": "Y6NiSe5", "space_group": "C2/m", "property": "Bader charges", "method": {"name": "r²SCAN, with Bader's analysis of the density", "program": "our DFT code", "known_error": "In our tests on over 100 crystals, our DFT code's and VASP's mean charges of an element differed by 0.01 e in the median, and by about 0.3 e at most, in perchlorates, where our DFT code's match a calculation with all the electrons."}, "notes": ["A Bader charge is not an oxidation state: in a salt it's usually smaller, and in an alloy it also counts how the atoms share the space.", "Our own script averages the atoms' charges, and gives any maximum of the density on a bond between two like atoms of a non-metal or metalloid to those atoms.", "Electrons between the atoms, as in an electride, count as an atom's unless the density has a maximum there."], "values": {"mean_charges_e": {"Y": 1.7, "Ni": -2.58, "Se": -1.53}, "mean_basin_volumes_Å3": {"Y": 16.2, "Ni": 31.1, "Se": 32.2}}, "structure": {"cell": {"a": 7.091, "b": 12.255, "c": 7.069, "beta": 109.63}, "sites": [["Y", "4i", 0.2298, 0, 0.7636], ["Y", "8j", 0.2304, 0.154, 0.2324], ["Ni", "2a", 0, 0, 0], ["Se", "2d", 0, 0.5, 0.5], ["Se", "4g", 0, 0.3344, 0], ["Se", "4h", 0, 0.1767, 0.5]], "relaxed_in": "r²SCAN", "starting_structure": "a calculated one from the Alexandria database"}, "ground_state": {"method": "r²SCAN", "program": "our DFT code", "energy_above_hull_meV_per_atom": 0, "magnetic_order": "none"}, "run_times": {"this_property": ["Our DFT code, r²SCAN single point with Bader charges (12 atoms, 288 k-points): 22 s on 16 vCPUs (AMD EPYC)."]}}